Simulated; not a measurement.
{"material": "P4/mmm FePt(001) on Pm-3m LaPb₃(110)", "family": "joints between two conductors", "design": {"substrate": "LaPb3", "film": "FePt", "fit": 1}, "method": "One abrupt interface between two stoichiometric slabs in vacuum, at 0 K, with the film strained to the substrate. Indices are on the axes of each space group's standard setting. Each crystal was relaxed beforehand in r²SCAN+rVV10 in VASP. The learned potential PET-MAD ranked its faces and endings, and with D3 chose the arrangement, and but for magnetic metals and some other magnets set the film's thinning and inner displacements and each slab's far face, which DFT holds as they are. r²SCAN+rVV10 in our DFT code (PAW, 480 eV, dipole correction) relaxed up to 6 Å on each side of the interface, and the same atoms of each slab alone, for up to three pairs of endings. The values are those of the pair with the highest work of separation less the cost of its two cuts, which is the potential's less what the bare slabs gain in DFT.", "check_against_measurements": {"summary": "The works were compared with published values for 30 pairs. The 6 pairs of solid elements, whose values rest on estimated surface energies, were 0.27 J/m² off (root mean square), but the 24 of a metal on a carbide, nitride or boride, mostly measured as liquid drops and then raised by 28% (the median by which the solid metals' calculated surface energies exceed their liquids' measured surface tensions), were 1.3 J/m² too high on average, and their differences hardly beat predicting none (1.15 against 1.26 J/m²). The work functions of 41 faces, nearly all of elements, were 0.31 eV off, and 0.11 eV too low on average. Works between other compounds, and the distance, are unchecked. About a fifth of the library was added after this comparison: most of its magnets, ordered alloys and semimetals, every crystal of over 24 atoms, and those with Pr, Nd or a noble gas.", "properties": {"work of separation": {"bar": "missed, with an error in a change of 1.18 J/m², against a bar of 0.45 and 1.44 for predicting no change", "least_change_taken_as_resolved": "1.45 J/m²"}, "contact potential": {"bar": "missed, with an error in a change of 0.41 eV, against a bar of 0.30 and 0.82 for predicting no change", "least_change_taken_as_resolved": "0.45 eV"}}}, "warnings": ["Nothing tests how far the two crystals would react in time, or whether this interface could be grown. Other faces, endings or oxygen contents can give very different values."], "caution": "Some of these results are doubtful; see the notes after them.", "substrate": {"formula": "LaPb3", "space_group": "Pm-3m", "lattice_lengths_A": [4.921, 4.921, 4.921], "face": "(110)", "cells_in_the_ending": 1, "outer_planes_before_relaxing": "Pb₂, LaPb at 1.7 Å", "on_the_relaxed_bare_face": "each element's outermost atom lies at a depth of 0.0 Å for Pb and 1.9 Å for La", "bare_work_function_eV": 3.99}, "film": {"formula": "FePt", "space_group": "P4/mmm", "lattice_lengths_A": [2.727, 2.727, 3.709], "face": "(001)", "cells_in_the_ending": 1, "outer_planes_before_relaxing": "Fe, Pt at 1.9 Å", "on_the_relaxed_bare_face": "each element's outermost atom lies at a depth of 0.0 Å for Fe and 1.8 Å for Pt", "note": "The lattice lengths are the unstrained crystal's, and the bare levels the strained film's.", "bare_work_function_eV": 4.51}, "fit": "9 cells of FePt(001) on 2 of LaPb₃(110), with [1-30] along [1-11], in 68.5 Å² and 104 atoms; the film is strained by +4.2% and −1.8% in the plane and −1.3% along its normal", "values": {"work_of_separation_J_per_m2": 2.29, "shortest_distance_across_A": 2.69, "contact_potential_eV": 0.52}, "standard_errors": {}, "definitions": {"work_of_separation_J_per_m2": "The energy to part the interface into two relaxed slabs, with the film still strained.", "shortest_distance_across_A": "The shortest distance between an atom of the substrate and one of the film.", "contact_potential_eV": "The film's work function less the substrate's, on the bare faces that join."}, "search": ["the learned potential PET-MAD, with D3's dispersion, relaxed 48 placings of 6 pairs of endings, and has a work of separation of 3.08 J/m² for this one", "LaPb₃ ends, before relaxing and in one cell of its face, in Pb₂, LaPb at 1.7 Å", "FePt ends, before relaxing and in one cell of its face, in Fe, Pt at 1.9 Å", "the potential has no spin, and was given Cr in place of Fe", "in the search, ferromagnetic FePt kept its bulk's structure throughout"], "other_endings": ["in the same DFT with LaPb₃ ending in Pb, LaPb at 1.7 Å (the cut goes through a plane of Pb₂, and leaves it partly filled, with Pb), which ranks 0.11 J/m² behind: contact potential +0.59 eV and work of separation 2.21 J/m², with a bare work function of 3.91 eV for LaPb₃ and Fe–Pb nearest across (its joined cell's furthest atom, of Pb, moved 1.27 Å; less sure, for a rearranged joined cell)", "in the same DFT with LaPb₃ ending in LaPb, Pb₂ at 1.7 Å, which ranks 0.18 J/m² behind: contact potential +1.20 eV and work of separation 2.12 J/m², with a bare work function of 3.30 eV for LaPb₃ and Fe–Pb nearest across (its joined cell's furthest atom, of Pb, moved 1.97 Å; less sure, for a rearranged joined cell)"], "bonding": "shortest distance across 2.69 Å (Fe–Pb, the film's atom first); contacts within 1.17 times their covalent radii and 0.7 Å of both atoms' shortest: Fe–Pb 26.3 per nm² at 2.69–3.17 Å", "structure": {"cell_A": [[4.921, 6.959, 0.0], [-4.921, 6.959, 0.0], [0.0, 0.0, 40.32]], "symbols": "La Pb Pb Pb La Pb Pb Pb La Pb Pb Pb La Pb Pb Pb La Pb Pb Pb La Pb Pb Pb La Pb Pb Pb La Pb Pb Pb Pt Fe Pt Fe Pt Fe Pt Fe Pt Fe Pt Fe Pt Fe Pt Fe Pt Fe Pt Fe Pt Fe Pt Fe Pt Fe Pt Fe Pt Fe Pt Fe Pt Fe Pt Fe Pt Fe Pt Fe Pt Fe Pt Fe Pt Fe Pt Fe Pt Fe Pt Fe Pt Fe Pt Fe Pt Fe Pt Fe Pt Fe Pt Fe Pt Fe Pt Fe Pt Fe Pt Fe", "substrate_atoms": 32, "positions_from_the_learned_potential_A": [[-0.0, 0.01, 7.16], [0.01, 3.49, 6.62], [-2.46, 8.86, 8.35], [2.46, 5.08, 8.35], [-0.01, 3.48, 10.26], [-4.92, 6.96, 10.38], [2.46, 5.22, 11.96], [-2.46, 8.7, 11.96], [-0.0, 0.0, 13.7], [-0.0, 3.48, 13.7], [-2.46, 8.65, 15.33], [2.52, 5.19, 15.36], [0.22, 3.71, 17.19], [-0.04, 13.85, 16.94], [2.77, 5.38, 18.89], [-2.9, 8.49, 18.91], [-0.0, 6.97, 7.16], [0.01, 10.45, 6.62], [2.46, 8.86, 8.35], [-2.46, 5.08, 8.35], [-0.01, 10.44, 10.26], [0.01, 6.96, 10.38], [-2.46, 5.22, 11.96], [2.46, 8.7, 11.96], [-0.0, 6.96, 13.7], [-0.0, 10.44, 13.7], [2.38, 8.7, 15.52], [-2.49, 5.1, 15.47], [-0.29, 9.85, 17.58], [-0.34, 6.6, 18.61], [-3.19, 4.89, 18.84], [3.08, 8.96, 18.85], [3.28, 9.25, 33.7], [1.37, 9.64, 31.87], [3.28, 9.25, 30.04], [1.37, 9.64, 28.21], [3.28, 9.25, 26.38], [1.37, 9.64, 24.55], [3.28, 9.25, 22.72], [1.37, 9.64, 20.89], [0.55, 3.84, 33.7], [-1.36, 4.23, 31.87], [0.55, 3.84, 30.04], [-1.36, 4.23, 28.21], [0.55, 3.84, 26.38], [-1.36, 4.23, 24.55], [0.55, 3.84, 22.72], [-1.36, 4.23, 20.89], [2.74, 5.39, 33.7], [0.82, 5.77, 31.87], [2.74, 5.39, 30.04], [0.82, 5.77, 28.21], [2.74, 5.39, 26.38], [0.82, 5.77, 24.55], [2.74, 5.39, 22.72], [0.82, 5.77, 20.89], [0.0, 13.89, 33.7], [3.01, 7.32, 31.87], [0.0, 13.89, 30.04], [3.01, 7.32, 28.21], [0.0, 13.89, 26.38], [3.01, 7.32, 24.55], [0.0, 13.89, 22.72], [3.01, 7.32, 20.89], [-2.73, 8.48, 33.7], [0.28, 1.91, 31.87], [-2.73, 8.48, 30.04], [0.28, 1.91, 28.21], [-2.73, 8.48, 26.38], [0.28, 1.91, 24.55], [-2.73, 8.48, 22.72], [0.28, 1.91, 20.89], [-0.54, 10.03, 33.7], [-2.46, 10.41, 31.87], [-0.54, 10.03, 30.04], [-2.46, 10.41, 28.21], [-0.54, 10.03, 26.38], [-2.46, 10.41, 24.55], [-0.54, 10.03, 22.72], [-2.46, 10.41, 20.89], [1.64, 11.57, 33.7], [-0.27, 11.96, 31.87], [1.64, 11.57, 30.04], [-0.27, 11.96, 28.21], [1.64, 11.57, 26.38], [-0.27, 11.96, 24.55], [1.64, 11.57, 22.72], [-0.27, 11.96, 20.89], [-1.09, 6.16, 33.7], [-3.0, 6.55, 31.87], [-1.09, 6.16, 30.04], [-3.0, 6.55, 28.21], [-1.09, 6.16, 26.38], [-3.0, 6.55, 24.55], [-1.09, 6.16, 22.72], [-3.0, 6.55, 20.89], [1.1, 7.71, 33.7], [-0.82, 8.09, 31.87], [1.1, 7.71, 30.04], [-0.82, 8.09, 28.21], [1.1, 7.71, 26.38], [-0.82, 8.09, 24.55], [1.1, 7.71, 22.72], [-0.82, 8.09, 20.89]], "relaxed_positions_A": [[-0.0, 0.01, 7.16], [0.01, 3.49, 6.62], [-2.46, 8.86, 8.35], [2.46, 5.08, 8.35], [-0.01, 3.48, 10.26], [-4.92, 6.96, 10.38], [2.46, 5.22, 11.96], [-2.46, 8.7, 11.96], [0.0, 0.0, 13.7], [0.0, 3.48, 13.7], [-2.48, 8.67, 15.36], [2.5, 5.24, 15.37], [0.13, 3.74, 17.15], [0.02, 13.92, 17.09], [2.81, 5.34, 18.85], [-2.77, 8.61, 18.86], [-0.0, 6.97, 7.16], [0.01, 10.45, 6.62], [2.46, 8.86, 8.35], [-2.46, 5.08, 8.35], [-0.01, 10.44, 10.26], [0.01, 6.96, 10.38], [-2.46, 5.22, 11.96], [2.46, 8.7, 11.96], [0.0, 6.96, 13.7], [0.0, 10.44, 13.7], [2.46, 8.7, 15.46], [-2.47, 5.19, 15.45], [-0.13, 10.15, 17.19], [-0.03, 6.91, 18.51], [-2.89, 5.03, 18.82], [2.92, 8.88, 18.83], [3.34, 9.3, 33.63], [1.42, 9.68, 31.8], [3.34, 9.3, 29.97], [1.42, 9.68, 28.14], [3.34, 9.3, 26.31], [1.46, 9.68, 24.48], [3.32, 9.3, 22.62], [1.23, 9.74, 20.86], [0.6, 3.88, 33.63], [-1.31, 4.27, 31.8], [0.6, 3.88, 29.97], [-1.31, 4.27, 28.14], [0.6, 3.88, 26.31], [-1.33, 4.27, 24.47], [0.6, 3.87, 22.72], [-1.14, 4.23, 20.83], [2.79, 5.43, 33.63], [0.88, 5.82, 31.8], [2.79, 5.43, 29.97], [0.88, 5.82, 28.14], [2.79, 5.43, 26.31], [0.84, 5.87, 24.48], [2.8, 5.41, 22.75], [0.92, 5.71, 20.9], [0.06, 13.94, 33.63], [3.06, 7.36, 31.8], [0.06, 13.94, 29.97], [3.06, 7.36, 28.14], [0.06, 13.94, 26.31], [3.07, 7.4, 24.48], [0.06, 13.94, 22.61], [3.08, 7.21, 20.93], [-2.68, 8.52, 33.63], [0.33, 1.95, 31.8], [-2.68, 8.52, 29.97], [0.33, 1.95, 28.14], [-2.68, 8.52, 26.31], [0.27, 1.91, 24.49], [-2.69, 8.54, 22.72], [0.24, 2.02, 20.83], [-0.49, 10.07, 33.63], [-2.4, 10.46, 31.8], [-0.49, 10.07, 29.97], [-2.4, 10.46, 28.14], [-0.49, 10.07, 26.31], [-2.42, 10.45, 24.54], [-0.49, 10.08, 22.76], [-2.38, 10.46, 20.92], [1.7, 11.62, 33.63], [-0.22, 12.0, 31.8], [1.7, 11.62, 29.97], [-0.22, 12.0, 28.14], [1.7, 11.62, 26.31], [-0.14, 12.05, 24.49], [1.71, 11.62, 22.62], [-0.16, 11.94, 20.83], [-1.04, 6.2, 33.63], [-2.95, 6.59, 31.8], [-1.04, 6.2, 29.97], [-2.95, 6.59, 28.14], [-1.04, 6.2, 26.31], [-2.96, 6.56, 24.48], [-1.03, 6.2, 22.58], [-2.96, 6.71, 20.92], [1.15, 7.75, 33.63], [-0.76, 8.14, 31.8], [1.15, 7.75, 29.97], [-0.76, 8.14, 28.14], [1.15, 7.75, 26.31], [-0.73, 8.08, 24.48], [1.14, 7.75, 22.58], [-0.81, 8.25, 20.89]], "largest_force_eV_per_A": 0.06}, "notes_on_the_results": {"warnings": ["The joined cell has rearranged, moving an atom of Pb in LaPb₃ by 1.3 Å, and another search could end elsewhere."]}, "run_times": ["structure search with the learned potential PET-MAD and D3 (104 atoms): 165 s on 16 vCPUs (Intel Xeon).", "r²SCAN+rVV10 relaxation of a slab in our DFT code, 7 runs (32 to 104 atoms): 28 to 2,543 s each on 16 vCPUs (Intel Xeon).", "r²SCAN+rVV10 single point of a slab in our DFT code, 3 runs (104 atoms): 331 to 387 s each on 60 vCPUs (Intel Xeon).", "r²SCAN+rVV10 single point of a slab in our DFT code, 4 runs (32 to 72 atoms): 30 to 324 s each on 16 vCPUs (Intel Xeon)."]}